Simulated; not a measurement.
{"series": "Guests put into the same voids of amorphous Ru₅₀Ti₅₀, in which only the guest changes", "guest": "Al", "host": "amorphous Ru₅₀Ti₅₀", "what": "One extra Al atom, put in turn into each cell's roomiest void and the roomiest that lies 4.5 Å or more from that, and the lowest way that was found out of the place in which it comes to rest. That can be the site of a host atom, which it has pushed away. These are single hops, often uphill or with neighbours moving too, and not a path across the film.", "method": "Plane-wave PAW DFT in our DFT code, in neutral cells at the host's own lattice, with a Gaussian smearing of 0.1 eV and no vibrational terms. r²SCAN relaxed the atoms to about 0.025 eV/Å, and ran climbing-image elastic bands to 0.06, at the one k-point (¼, ¼, ¼) and without the program's default test that a top has only one unstable direction. Its energies are single points with a search for lower electronic states, on a shifted 2×2×2 mesh, with a smooth cutoff centred on 510 eV, and are extrapolated to no smearing. PBEsol and RPBE have the same structures, scaled to the host's volume in that functional, with no relaxation or search of their own, so a very low barrier can come out negative. They start from r²SCAN's state, or for a foreign guest from V to Ni afresh, with a moment on it.", "search": "The learned potential PET-MAD-S 1.6 let the guest fall, up to six times, to any lower state that it found within 2 Å or behind a barrier under 0.3 eV. It then pulled it in up to 16 directions until it rested in a well 2 Å or more away, and relaxed up to six of those paths. r²SCAN ran up to four of the lowest. From r²SCAN's start, another learned potential then made bands to up to 32 points around the guest, and r²SCAN ran up to three of the lowest. Where r²SCAN met a lower start, both searches proposed again from there, for up to six rounds in all. r²SCAN's lowest band from the last start that moves the guest 1.8 Å or more is given, with any that ends in a well preferred.", "definitions": "The solution energy is the cell's with the guest, less the host's and that of an atom of the guest's element. Where the host relaxed to a lower state once the guest was taken out, that state is the reference (host_settled_by_eV). The barrier is the path's top over its start, and the top over the element is the sum of those two. Any settling of the glass along the path counts in its top and end. An element's reference is its crystal, relaxed in each functional: face-centred cubic Al. A rate is (kT/h) exp(−barrier/kT), with that prefactor assumed, for a guest that is already at the start. It ignores the hop back, and so is no rate of diffusion. Neighbours lie within 0.45 Å of the sum of the two covalent radii. Charges and volumes are Bader's, and are null where the program warned of unstable basins at or beside the guest, and for Be, whose charges proved erratic. Moments are Hirshfeld's, and in a host that is otherwise no magnet a small one on the cell alone may be an artefact. atoms_near lists those within 3.6 Å of the guest, by their x, y and z from it in Å. band is at the one k-point, and gives each image's distance of the guest from its start in Å, and its energy in eV. Of the other bands, an unfinished one was usually stopped as too high, so its top is no saddle, and one to no well ends under 0.05 eV below its top. band's_warnings are the program's own codes. estimated_change_at_a_relaxed_volume_eV comes from the pressures and the bulk modulus, and isn't included in any value.", "lab_check": "This missed its check. In 16 scored cases in glasses of metals alone, the main method's mean barrier was on average 48% from the measured activation energy of diffusion (Hahn et al., 1987; Dörner and Mehrer, 1991; Sharma et al., 1994; Faupel et al., 2003; Rigoni et al., 2024), and too low in all, where our mark was 20%. So these single hops' barriers and rates shouldn't be taken for those of long-range diffusion. Changes between guests in one glass were off by a mean of 0.18 eV, or 65% of their measured size, and 8 of the 8 over 0.3 eV had the right sign. Ag's mean barrier in CuZr was 32% over a doubtful measurement that we had set aside beforehand. No solution energy was checked.", "known_errors": "Sites differ, so in nitrides and carbides a case's mean solution energy has a standard error of about 0.24 eV (34% of its typical size), and its mean barrier one of 0.23 eV (18%). In other hosts those are 0.16 eV (26%) and 0.18 eV (16%). A missed path leaves a barrier too high, and a missed site leaves a solution energy too high and usually its barrier too low. A settling of the glass that no run exposed counts as binding, and leaves a solution energy too low. The later rounds of the search lowered the first round's top by over 0.1 eV in 161 of 791 voids. In 5% of hops the motion across the top is chiefly the host's, so the barrier of the guest's own step may differ. In 15 cases, a search twice as hard from another seed moved 90 solution energies by a mean of 0.24 eV (31% of their mean size): 22 down and 14 up by over 0.1 eV, and at worst by 2.0. It moved 88 barriers by a mean of 0.29 eV (22% of their mean size): 22 down and 24 up by over 0.1 eV, and at worst by 2.5. It moved those 15 cases' mean barriers by a mean of 0.16 eV (12% of their mean size). Going from the one k-point to the mesh moved 1309 barriers of voids and vacancies by a mean of 0.05 eV (5% of their mean size), and a 3×3×3 mesh then moved 16 voids' barriers by a mean of 0.02 eV (1% of their mean size). VASP's r²SCAN, on the same structures, differed from 23 barriers by a mean of 0.005 eV (0.5% of their mean size). The test of a top's order left 13 voids' barriers unchanged, 12 of them in metallic glasses. Three more, in trial cells of nitrides, gave no comparison, as the repeat found a lower start. No larger cell was tried.", "the_host": {"cells": "3 periodic cells with no surface, chosen from four or five for a low energy and no strong Bragg peak, though so small a cell can be partly ordered or demixed. Learned potentials quenched them from the melt (NEP89, under 1 GPa, at about 100 K/ps; PET-MAD-S 1.6 at about 100 and 2000 K/ps). The learned PET-MAD-S 1.6 annealed each briefly and kept whichever of 510 or more local disturbances, swaps of unlike atoms among them, lowered it, and r²SCAN relaxed it to about zero stress. Such a glass can still settle further, and a deposited film can be more porous, less pure or crystalline.", "atoms_in_a_cell": {"Ru": 50, "Ti": 50}, "in_r²SCAN_without_spin": {"density_g_cm3": 8.17, "one_cell's_rough_bulk_modulus_GPa": 200, "states_at_the_Fermi_level_per_eV_and_atom": 0.7, "mean_Bader_charges_e": {"Ru": -1.29, "Ti": 1.29}}}, "over_the_voids": {"solution_energy_eV": {"count": 5, "mean": {"PBEsol": -0.63, "RPBE": -0.59}, "r²SCAN's_range": [-1.69, 0.2], "r²SCAN's_standard_error": 0.39, "methods'_agreement_beyond_0.05_eV": {"on_each_member's_sign": {"agree": 5, "disagree": 0}, "on_each_pair's_order": {"agree": 10, "disagree": 0}}}, "barrier_eV": {"count": 5, "mean": {"r²SCAN": 1.34, "PBEsol": 1.35, "RPBE": 1.25}, "r²SCAN's_range": [1.97], "r²SCAN's_standard_error": 0.23, "methods'_agreement_beyond_0.05_eV": {"on_each_member's_sign": {"agree": 5, "disagree": 0}, "on_each_pair's_order": {"agree": 10, "disagree": 0}}}, "top_over_the_element_eV": {"count": 5, "mean": {"r²SCAN": 0.73, "PBEsol": 0.72, "RPBE": 0.66}, "r²SCAN's_range": [0.01, 1.86], "r²SCAN's_standard_error": 0.32, "methods'_agreement_beyond_0.05_eV": {"on_each_member's_sign": {"agree": 4, "disagree": 0, "too_close_to_tell": 1}, "on_each_pair's_order": {"agree": 9, "disagree": 0, "too_close_to_tell": 1}}}}, "voids": [{"cell": 1, "barrier_eV": {"PBEsol": 0.65, "RPBE": 0.59}, "end_over_start_eV": {"PBEsol": 0.27, "RPBE": 0.25}, "log10_of_the_hop's_rate_per_s": {"100 °C": {"r²SCAN": 3.3, "PBEsol": 4.2, "RPBE": 4.9, "spread": 1.6}, "400 °C": {"r²SCAN": 7.8, "PBEsol": 8.3, "RPBE": 8.7, "spread": 0.9}}, "in_r²SCAN": {"start's_distance_from_the_void_Å": 0.3, "at_the_start": {"neighbours": {"Ru": {"count": 6, "shortest_Å": 2.48, "mean_Å": 2.67}, "Ti": {"count": 4, "shortest_Å": 2.55, "mean_Å": 2.61}}, "charge_e": 1.46, "volume_Å³": 7.5, "moment_μB": 0.0, "atoms_near": "Ru -1.78 -0.78 -1.54; Ru 2.38 -0.79 0.00; Ti -1.03 2.27 -0.52; Ti 0.91 0.43 2.34; Ru 0.19 -2.50 -0.55; Ti 1.02 -0.64 -2.35; Ru -1.38 1.25 1.92; Ti -1.78 -1.65 1.18; Ru 1.31 1.71 -1.66; Ru 1.09 2.72 0.87; Ti 1.06 -2.40 1.94; Ti -3.32 0.63 0.15"}, "host_atoms_displaced_over_1_Å_at_the_start": {}, "rise_in_the_cell's_pressure_on_insertion_GPa": 1.71, "estimated_change_at_a_relaxed_volume_eV": {"solution_energy": -0.07, "barrier": -0.03}, "at_the_top": {"neighbours": {"Ru": {"count": 6, "shortest_Å": 2.48, "mean_Å": 2.68}, "Ti": {"count": 6, "shortest_Å": 2.68, "mean_Å": 2.84}}, "charge_e": 1.57, "volume_Å³": 7.5, "moment_μB": 0.0, "atoms_near": "Ru -1.57 -1.26 -1.46; Ru 1.59 1.35 -1.46; Ru -1.03 0.78 2.24; Ti 1.19 -0.06 2.41; Ti 1.28 -1.03 -2.12; Ru 2.46 -1.11 0.29; Ti -1.29 2.44 0.36; Ti -1.42 -2.02 1.33; Ru 1.27 2.32 1.07; Ru 0.41 -2.84 -0.35; Ti -2.99 0.14 0.26; Ti -0.67 0.74 -2.91"}, "moving_most_across_the_top": "Ti, 2.8 Å from the guest", "at_the_end": {"neighbours": {"Ru": {"count": 6, "shortest_Å": 2.54, "mean_Å": 2.7}, "Ti": {"count": 6, "shortest_Å": 2.76, "mean_Å": 2.88}}, "charge_e": 1.39, "volume_Å³": 8.7, "moment_μB": 0.0}, "jump_Å": 2.14, "neighbours_left_behind": 4, "other_atoms_that_moved_over_1_Å": ["Ti 2.3", "Ti 1.0"], "band": [[0.0, 0.0], [0.2, 0.14], [0.3, 0.46], [0.5, 0.75], [0.7, 0.52], [1.2, 0.43], [1.6, 0.4], [1.8, 0.51], [1.9, 0.62], [2.1, 0.43], [2.1, 0.29]], "other_bands'_tops_eV": ["1.25", "1.25", "1.44", "1.29 (unfinished)", "1.78 (unfinished)"], "moved_with_spin": false, "rise_in_the_cell's_pressure_from_start_to_top_GPa": 0.33}}, {"cell": 1, "took_the_site_of_a_host_atom": "Ti", "solution_energy_eV": {"r²SCAN": 0.2, "PBEsol": 0.19, "RPBE": 0.2}, "barrier_eV": {"r²SCAN": 1.66, "PBEsol": 1.74, "RPBE": 1.48}, "top_over_the_element_eV": {"r²SCAN": 1.86, "PBEsol": 1.93, "RPBE": 1.67}, "end_over_start_eV": {"r²SCAN": 1.36, "PBEsol": 1.37, "RPBE": 1.14}, "log10_of_the_hop's_rate_per_s": {"100 °C": {"r²SCAN": -9.5, "PBEsol": -10.6, "RPBE": -7.1, "spread": 3.5}, "400 °C": {"r²SCAN": 0.7, "PBEsol": 0.1, "RPBE": 2.1, "spread": 2.0}}, "in_r²SCAN": {"start's_distance_from_the_void_Å": 2.2, "at_the_start": {"neighbours": {"Ru": {"count": 6, "shortest_Å": 2.52, "mean_Å": 2.68}, "Ti": {"count": 6, "shortest_Å": 2.87, "mean_Å": 2.98}}, "charge_e": 1.5, "volume_Å³": 8.3, "moment_μB": 0.0, "atoms_near": "Ru 1.81 1.44 0.99; Ru 0.30 -2.40 1.00; Ru -2.12 -0.16 -1.61; Ru 0.10 2.55 -0.87; Ru -0.32 0.27 2.67; Ru 2.49 -1.22 -0.63; Ti -1.58 -2.37 -0.38; Ti 2.27 1.01 -1.51; Ti -2.79 0.55 0.67; Ti 0.75 -1.64 -2.34; Ti 2.09 -0.84 2.12; Ti -0.99 2.56 1.48; Ti -0.46 1.01 -3.11; Ti -1.91 -1.59 2.19"}, "host_atoms_displaced_over_1_Å_at_the_start": {"Ti": 2}, "rise_in_the_cell's_pressure_on_insertion_GPa": 1.96, "estimated_change_at_a_relaxed_volume_eV": {"solution_energy": -0.09, "barrier": -0.08}, "at_the_top": {"neighbours": {"Ru": {"count": 3, "shortest_Å": 2.39, "mean_Å": 2.41}, "Ti": {"count": 5, "shortest_Å": 2.64, "mean_Å": 2.72}}, "charge_e": 1.42, "volume_Å³": 8.5, "moment_μB": 0.0, "atoms_near": "Ru 2.37 0.23 -0.17; Ru -0.80 1.49 -1.69; Ru -1.13 -1.01 1.92; Ti -2.00 1.49 0.84; Ti 1.26 -0.13 -2.36; Ti -0.89 -2.38 -0.90; Ti 0.72 0.88 2.51; Ti 1.54 -1.89 1.43; Ru 1.61 2.55 -0.89; Ru 1.72 -2.33 -1.39; Ti -0.12 3.51 0.66; Ti -3.50 -0.74 -0.07"}, "moving_most_across_the_top": "Ti, 2.7 Å from the guest", "at_the_end": {"neighbours": {"Ru": {"count": 4, "shortest_Å": 2.32, "mean_Å": 2.48}, "Ti": {"count": 6, "shortest_Å": 2.54, "mean_Å": 2.78}}, "charge_e": 1.25, "volume_Å³": 8.6, "moment_μB": 0.0}, "jump_Å": 2.17, "neighbours_left_behind": 5, "other_atoms_that_moved_over_1_Å": ["Ti 2.5", "Ru 1.5", "Ru 1.4"], "band": [[0.0, 0.0], [0.1, 0.05], [0.2, 0.25], [0.4, 0.63], [0.5, 1.11], [0.9, 1.41], [1.2], [1.6, 1.62], [2.0, 1.47], [2.2, 1.31], [2.2, 1.12]], "other_bands'_tops_eV": ["1.62", "1.71", "1.71", "1.71", "1.73"], "moved_with_spin": false, "rise_in_the_cell's_pressure_from_start_to_top_GPa": 0.72}}, {"cell": 2, "solution_energy_eV": {"r²SCAN": -1.69, "PBEsol": -1.85, "RPBE": -1.7}, "barrier_eV": {"r²SCAN": 1.97, "PBEsol": 2.19, "RPBE": 2.05}, "top_over_the_element_eV": {"r²SCAN": 0.28, "PBEsol": 0.34, "RPBE": 0.35}, "end_over_start_eV": {"r²SCAN": -0.05, "PBEsol": 0.39, "RPBE": 0.2}, "log10_of_the_hop's_rate_per_s": {"100 °C": {"r²SCAN": -13.7, "PBEsol": -16.7, "RPBE": -14.8, "spread": 3.0}, "400 °C": {"r²SCAN": -1.6, "PBEsol": -3.2, "RPBE": -2.2, "spread": 1.6}}, "in_r²SCAN": {"start's_distance_from_the_void_Å": 1.2, "at_the_start": {"neighbours": {"Ru": {"count": 6, "shortest_Å": 2.45, "mean_Å": 2.63}, "Ti": {"count": 5, "shortest_Å": 2.66, "mean_Å": 2.89}}, "charge_e": 1.13, "volume_Å³": 10.3, "moment_μB": 0.0, "atoms_near": "Ru -1.79 1.42 0.88; Ru 1.59 -0.08 -1.97; Ru -0.32 1.99 -1.62; Ru 2.29 1.21 0.07; Ti 0.53 -2.44 -0.92; Ti -1.14 -0.74 2.30; Ru -0.95 -0.93 -2.46; Ru 0.88 1.06 2.47; Ti 0.38 2.83 0.76; Ti -2.63 -1.43 -0.01; Ti 1.55 -1.79 2.09; Ti -2.68 1.04 -1.89"}, "host_atoms_displaced_over_1_Å_at_the_start": {"Ru": 1}, "rise_in_the_cell's_pressure_on_insertion_GPa": 1.42, "estimated_change_at_a_relaxed_volume_eV": {"solution_energy": -0.05, "barrier": -0.02}, "at_the_top": {"neighbours": {"Ru": {"count": 5, "shortest_Å": 2.36, "mean_Å": 2.52}, "Ti": {"count": 5, "shortest_Å": 2.69, "mean_Å": 2.88}}, "charge_e": 1.49, "volume_Å³": 7.9, "moment_μB": 0.0, "atoms_near": "Ru -0.62 0.89 2.09; Ru -0.36 -0.54 -2.29; Ru 2.04 0.63 -1.46; Ru 2.15 -0.20 1.48; Ru -2.59 0.42 -0.35; Ti -0.95 2.51 0.10; Ti 2.05 -1.66 -0.59; Ti 0.14 -2.17 1.66; Ti -1.54 -2.45 -1.10; Ti -2.51 -1.05 1.60; Ti 1.77 2.72 0.78; Ru 0.94 3.01 -1.43; Ru -1.77 1.74 -2.52"}, "moving_most_across_the_top": "Ru, 2.6 Å from the guest", "at_the_end": {"neighbours": {"Ru": {"count": 5, "shortest_Å": 2.43, "mean_Å": 2.49}, "Ti": {"count": 5, "shortest_Å": 2.64, "mean_Å": 2.71}}, "charge_e": null, "moment_μB": 0.0}, "jump_Å": 2.8, "neighbours_left_behind": 6, "other_atoms_that_moved_over_1_Å": ["Ru 2.4", "Ru 2.0", "Ti 1.4", "Ti 1.4", "Ti 1.1", "Ru 1.1", "Ru 1.1", "Ru 1.0"], "band": [[0.0, 0.0], [0.8, 0.82], [1.5, 0.64], [1.5, 0.6], [1.7, 1.39], [1.7, 2.08], [2.2, 1.73], [2.4, 1.45], [2.5, 1.12], [2.9, 0.53], [2.8, -0.06]], "other_bands'_tops_eV": ["2.45 (unfinished)", "2.58 (unfinished)", "2.66 (unfinished)", "2.69 (unfinished)", "2.97 (unfinished)"], "moved_with_spin": false, "rise_in_the_cell's_pressure_from_start_to_top_GPa": 0.31}}, {"cell": 2, "no_barrier": "The cell has largely crystallised around this guest, so this place gives no value."}, {"cell": 3, "took_the_site_of_a_host_atom": "Ru", "solution_energy_eV": {"r²SCAN": -1.4, "PBEsol": -1.25, "RPBE": -1.26}, "barrier_eV": {"r²SCAN": 1.4, "PBEsol": 1.15, "RPBE": 1.2}, "top_over_the_element_eV": {"r²SCAN": 0.01, "PBEsol": -0.1, "RPBE": -0.06}, "end_over_start_eV": {"r²SCAN": 0.57, "PBEsol": 0.37, "RPBE": 0.46}, "log10_of_the_hop's_rate_per_s": {"100 °C": {"r²SCAN": -6.1, "PBEsol": -2.6, "RPBE": -3.3, "spread": 3.5}, "400 °C": {"r²SCAN": 2.6, "PBEsol": 4.6, "RPBE": 4.1, "spread": 2.0}}, "in_r²SCAN": {"start's_distance_from_the_void_Å": 3.0, "at_the_start": {"neighbours": {"Ru": {"count": 5, "shortest_Å": 2.56, "mean_Å": 2.64}, "Ti": {"count": 7, "shortest_Å": 2.79, "mean_Å": 2.92}}, "charge_e": 1.41, "volume_Å³": 9.0, "moment_μB": 0.0, "atoms_near": "Ru -0.03 2.54 0.24; Ru -1.43 -0.82 -2.00; Ru -1.33 0.70 2.18; Ru 1.35 -0.78 -2.19; Ru 2.52 1.01 -0.15; Ti -2.16 -1.49 0.95; Ti 1.31 1.22 2.16; Ti 0.96 1.69 -2.12; Ti 2.52 -1.42 -0.10; Ti -1.89 1.61 -1.52; Ti -0.15 -2.90 -0.93; Ti 0.00 -1.41 2.78"}, "host_atoms_displaced_over_1_Å_at_the_start": {"Ru": 1, "Ti": 1}, "rise_in_the_cell's_pressure_on_insertion_GPa": 1.97, "estimated_change_at_a_relaxed_volume_eV": {"solution_energy": -0.09, "barrier": 0.01}, "at_the_top": {"neighbours": {"Ru": {"count": 3, "shortest_Å": 2.54, "mean_Å": 2.61}, "Ti": {"count": 5, "shortest_Å": 2.65, "mean_Å": 2.71}}, "charge_e": 0.59, "volume_Å³": 13.1, "moment_μB": 0.0, "atoms_near": "Ru 1.71 1.83 -0.40; Ru 0.49 0.08 -2.51; Ti 2.33 -0.87 -0.93; Ti 0.27 1.81 1.94; Ti -2.56 0.74 0.32; Ru 0.39 -2.45 1.14; Ti -1.26 -2.05 -1.36; Ti -1.34 -0.82 2.30; Ru -2.15 0.19 -2.43; Ru -0.97 3.19 0.04; Ti 0.06 2.48 -2.30"}, "moving_most_across_the_top": "the guest", "at_the_end": {"neighbours": {"Ru": {"count": 4, "shortest_Å": 2.48, "mean_Å": 2.61}, "Ti": {"count": 4, "shortest_Å": 2.63, "mean_Å": 2.73}}, "charge_e": 1.26, "volume_Å³": 9.9, "moment_μB": 0.0}, "jump_Å": 2.84, "neighbours_left_behind": 8, "other_atoms_that_moved_over_1_Å": ["Ti 2.6", "Ti 2.2"], "band": [[0.0, 0.0], [0.1, 0.26], [0.2, 0.77], [0.6, 1.12], [1.3], [1.8, 1.28], [2.1, 0.82], [2.2, 0.64], [2.4, 1.0], [2.5, 0.95], [2.8, 0.67]], "band's_warnings": ["neb_end_point"], "other_bands'_tops_eV": ["1.56", "1.56", "1.56", "2.45 (unfinished)", "3.15 (unfinished)", "3.91 (unfinished)"], "moved_with_spin": false, "rise_in_the_cell's_pressure_from_start_to_top_GPa": -0.16}}, {"cell": 3, "took_the_site_of_a_host_atom": "Ti", "solution_energy_eV": {"r²SCAN": -0.28, "PBEsol": -0.35, "RPBE": -0.3}, "barrier_eV": {"r²SCAN": 0.96, "PBEsol": 1.02, "RPBE": 0.94}, "top_over_the_element_eV": {"r²SCAN": 0.68, "PBEsol": 0.66, "RPBE": 0.64}, "end_over_start_eV": {"r²SCAN": 0.6, "PBEsol": 0.69, "RPBE": 0.6}, "log10_of_the_hop's_rate_per_s": {"100 °C": {"r²SCAN": -0.1, "PBEsol": -0.8, "RPBE": 0.2, "spread": 1.0}, "400 °C": {"r²SCAN": 6.0, "PBEsol": 5.5, "RPBE": 6.1, "spread": 0.6}}, "host_settled_by_eV": {"r²SCAN": 0.29}, "in_r²SCAN": {"start's_distance_from_the_void_Å": 1.3, "at_the_start": {"neighbours": {"Ru": {"count": 5, "shortest_Å": 2.55, "mean_Å": 2.64}, "Ti": {"count": 6, "shortest_Å": 2.61, "mean_Å": 2.78}}, "charge_e": 1.31, "volume_Å³": 8.7, "moment_μB": 0.0, "atoms_near": "Ru -0.21 2.54 0.01; Ru -2.41 0.77 0.64; Ti 2.23 -0.27 -1.32; Ru 0.90 -2.40 -0.58; Ti -0.13 1.26 2.39; Ru 2.33 -0.49 1.29; Ru 0.38 1.23 -2.39; Ti -2.22 -1.61 -0.14; Ti -1.90 1.11 -1.68; Ti 0.31 -2.06 1.91; Ti -0.22 -1.36 -2.66; Ru -1.73 -1.22 2.55; Ru 2.37 2.36 -1.03; Ru 2.04 2.43 1.66"}, "host_atoms_displaced_over_1_Å_at_the_start": {"Ru": 1, "Ti": 1}, "rise_in_the_cell's_pressure_on_insertion_GPa": 1.57, "estimated_change_at_a_relaxed_volume_eV": {"solution_energy": -0.05, "barrier": -0.02}, "at_the_top": {"neighbours": {"Ru": {"count": 4, "shortest_Å": 2.55, "mean_Å": 2.67}, "Ti": {"count": 4, "shortest_Å": 2.58, "mean_Å": 2.64}}, "charge_e": 1.17, "volume_Å³": 9.9, "moment_μB": 0.0, "atoms_near": "Ru -1.91 -0.89 -1.43; Ti 0.95 -1.50 -1.87; Ti -1.90 -0.91 1.52; Ru -1.36 1.50 1.68; Ti 2.32 1.08 0.67; Ru 2.16 -1.52 0.44; Ti -0.74 2.58 -0.42; Ru 1.43 1.96 -1.45; Ru -0.43 -2.85 1.42; Ru -0.36 0.86 -3.09; Ti 1.25 -1.06 2.86; Ti -1.02 -3.09 -0.78"}, "moving_most_across_the_top": "the guest", "at_the_end": {"neighbours": {"Ru": {"count": 4, "shortest_Å": 2.44, "mean_Å": 2.53}, "Ti": {"count": 5, "shortest_Å": 2.55, "mean_Å": 2.68}}, "charge_e": 1.23, "volume_Å³": 9.1, "moment_μB": 0.0}, "jump_Å": 2.49, "neighbours_left_behind": 5, "other_atoms_that_moved_over_1_Å": ["Ti 1.8", "Ti 1.3"], "band": [[0.0, 0.0], [0.4, 0.38], [0.7, 0.57], [1.2, 0.66], [1.5, 0.47], [1.6, 0.51], [1.5, 0.75], [1.8, 1.0], [2.0, 0.83], [2.3, 0.66], [2.5, 0.61]], "other_bands'_tops_eV": ["1.00", "1.00", "1.00", "1.55", "1.47 (unfinished)"], "proposed_paths_that_gave_no_band": 1, "moved_with_spin": false, "rise_in_the_cell's_pressure_from_start_to_top_GPa": 0.28}}], "run_times": ["a search for paths on the learned potential PET-MAD-S 1.6 (101 atoms): 5,240 s on 16 vCPUs (AMD EPYC).", "r²SCAN relaxations and elastic bands in our DFT code, for a guest in a void, 16 runs (101 atoms): 27 to 114 s each on one H200.", "searches for saddles and their ends with a learned potential, and not DFT, 8 runs (101 atoms): 54 to 191 s each on one shared H100.", "searches for lower electronic states, and single points in r²SCAN, PBEsol and RPBE, in our DFT code, 10 runs (100 to 101 atoms): 41 to 217 s each on one H200.", "a search for paths on the learned potential PET-MAD-S 1.6, 2 runs (101 atoms): 1,880 to 2,640 s each on 4 vCPUs (AMD EPYC).", "r²SCAN relaxation of an element's crystal in our DFT code (1 atoms): 6 s on 8 vCPUs (AMD EPYC).", "PBEsol relaxation of an element's crystal in our DFT code (1 atoms): 5 s on 8 vCPUs (AMD EPYC).", "RPBE relaxation of an element's crystal in our DFT code (1 atoms): 6 s on 8 vCPUs (AMD EPYC).", "searches for lower electronic states, and single points in r²SCAN, PBEsol and RPBE, in our DFT code (100 atoms): 43 s on one H100."]}